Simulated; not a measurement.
{"formula": "CuMg2AlSe4", "space_group": "I-42m", "property": "Seebeck coefficient against doping and temperature", "of": {"carriers": "electrons"}, "method": {"name": "Boltzmann equation at a constant relaxation time, on r²SCAN's bands with spin–orbit coupling", "program": "The DFT code and BoltzTraP2 26.3.1"}, "notes": ["BoltzTraP2 interpolated the bands from 94 k-points that symmetry leaves distinct, and misses further points near the edges by about 2 meV.", "Each mass is that of one parabolic band with as many electrons and the same conductivity or Seebeck coefficient.", "The values without an axis are for grains of all orientations side by side.", "While one sign of carrier conducts, the coefficient depends on how the relaxation time changes with energy, and not on its length. The second set of values has scattering in proportion to the density of states, which in doped crystals missed measurements by more, nearly always falling short, and sometimes had the wrong sign.", "Doping only moves the Fermi level in the static crystal's bands, which is crude at 10²¹ per cm³. Phonon drag and polarons are left out, and whether the crystal can be so doped or so heated isn't calculated.", "The remaining notes are on the crystal's structure and ground state.", "r²SCAN puts Cu's and Ag's filled d levels too high, so such a compound's gap is typically 0.6 to 1.1 eV too narrow, and can close."], "caution": "Some of these results are doubtful; see the notes after them.", "structure": {"cell": {"a": 5.767, "c": 11.493}, "sites": [["Cu", "2a", 0, 0, 0], ["Mg", "4d", 0, 0.5, 0.25], ["Al", "2b", 0, 0, 0.5], ["Se", "8i", 0.2457, 0.2457, 0.3844]], "relaxed_in": "r²SCAN", "starting_structure": "a calculated one from the Alexandria database"}, "values": {"net_doping_per_cm3": [1e+18, 1e+19, 1e+20, 1e+21], "seebeck_coefficient_microvolt_per_K": {"300 K": [-280, -111, -29, null], "600 K": [-370, -184, -59, null], "900 K": [-427, -236, -92, null]}, "seebeck_coefficient_with_scattering_by_density_of_states_microvolt_per_K": {"300 K": [-231, -75, -9, null], "600 K": [-317, -135, -20, null], "900 K": [-368, -178, -33, null]}, "seebeck_coefficient_by_axis_microvolt_per_K": {"a": {"300 K": [-280, -111, -29, null], "600 K": [-370, -184, -58, null], "900 K": [-426, -235, -92, null]}, "c": {"300 K": [-280, -112, -29, null], "600 K": [-371, -185, -59, null], "900 K": [-428, -237, -93, null]}}, "conductivity_over_relaxation_time_1e18_per_ohm_m_s": {"300 K": [0.14, 1.4, 11, null], "600 K": [0.14, 1.3, 11, null], "900 K": [0.13, 1.2, 10, null]}, "conductivity_over_relaxation_time_by_axis_1e18_per_ohm_m_s": {"a": {"300 K": [0.14, 1.4, 11, null], "600 K": [0.14, 1.3, 10, null], "900 K": [0.13, 1.2, 10, null]}, "c": {"300 K": [0.14, 1.4, 11, null], "600 K": [0.14, 1.3, 11, null], "900 K": [0.13, 1.2, 10, null]}}, "fermi_level_above_the_conduction_band_bottom_eV": {"300 K": [-0.01, 0.08, 0.36, null], "600 K": [-0.09, 0.05, 0.35, null], "900 K": [-0.19, 0.01, 0.33, null]}, "conductivity_mass_in_electron_masses": {"300 K": [0.2, 0.2, 0.26, null], "600 K": [0.21, 0.21, 0.27, null], "900 K": [0.22, 0.23, 0.28, null]}, "seebeck_mass_in_electron_masses": {"300 K": [0.19, 0.19, 0.21, null], "600 K": [0.19, 0.19, 0.21, null], "900 K": [0.2, 0.2, 0.23, null]}, "highest_power_factor_over_relaxation_time_1e10_W_per_m_K2_s": {"300 K": 1.7, "600 K": 4.7, "900 K": 11}, "doping_at_that_power_factor_per_cm3": {"300 K": 7e+18, "600 K": 2e+19, "900 K": 2e+20}, "seebeck_coefficient_at_that_power_factor_microvolt_per_K": {"300 K": -135, "600 K": -134, "900 K": -78}, "with_a_coefficient_of_at_least_100_microvolt_per_K": {"highest_power_factor_over_relaxation_time_1e10_W_per_m_K2_s": {"900 K": 8.7}, "doping_at_that_power_factor_per_cm3": {"900 K": 5e+19}, "seebeck_coefficient_at_that_power_factor_microvolt_per_K": {"900 K": -126}}, "gap_of_these_bands_eV": 1.92}, "ground_state": {"method": "r²SCAN", "program": "dft", "energy_above_hull_meV_per_atom": 18, "magnetic_order": "none"}, "notes_on_the_results": {"notes": ["The bands have a gap of 1.92 eV, against a gap of 1.94 eV without spin–orbit coupling.", "Within 0.3 eV of their bottom, the conduction bands have minima at Γ (one valley).", "A null Seebeck coefficient at one doping is where the Fermi level would lie over 0.5 eV beyond the gap, which wasn't calculated.", "The highest power factor is sought among the dopings of 10¹⁷ to 10²¹ per cm³ that give the coefficient the carriers' own sign, and leave the Fermi level within 0.5 eV of the gap. At 900 K it is still rising at one of those limits. At 900 K its coefficient is under 100 μV/K in size, so the carriers' own conduction of heat would leave a poor thermoelectric."], "on_the_method": {"known_error": "In our only tests with gaps over 1 eV in r²SCAN, on three oxides and TiCoSb, whose gaps reach 2.2 eV, it fell short of all 14 measured coefficients, typically by a third."}}, "run_times": {"this_property": ["r²SCAN+SOC single point with band energies, 3 runs (8 atoms, 75 k-points): from 9 s (bands at 19 k-points) to 20 s (bands at 73 k-points) on 16 vCPUs (AMD EPYC), summing to 43 s.", "r²SCAN+SOC single point with band energies (8 atoms, 75 k-points, bands at 3 k-points): 22 s on 4 vCPUs (AMD EPYC).", "BoltzTraP2, band interpolation and Boltzmann transport (8 atoms, 14 bands, 94 irreducible k-points): 9 s on 4 vCPUs (Intel Xeon).", "BoltzTraP2, band interpolation and search for valleys (8 atoms, 14 bands, 94 irreducible k-points): 8 s on 4 vCPUs (Intel Xeon).", "Together these used 14 vCPU-minutes."]}}